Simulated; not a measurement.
{"formula": "C15H14N2O2", "space_group": "Pc", "property": "Bader charges", "method": {"name": "r²SCAN+rVV10, with Bader's analysis of the density", "program": "our DFT code", "known_error": "In our tests on over 100 crystals, our DFT code's and VASP's mean charges of an element differed by 0.01 e in the median, and by about 0.3 e at most, in perchlorates, where our DFT code's match a calculation with all the electrons."}, "notes": ["Sites are numbered by element in the order of the structure's list, and are given only where an element's atoms differ by 0.05 e or more.", "A Bader charge is not an oxidation state: in a salt it's usually smaller, and in an alloy it also counts how the atoms share the space.", "Our own script averages the atoms' charges, and gives any maximum of the density on a bond between two like atoms of a non-metal or metalloid to those atoms.", "The remaining notes are on the crystal's structure and ground state.", "In a crystal of molecules, the gap in r²SCAN+rVV10 was typically 35 to 45% narrower than by G₀W₀ in our tests."], "structure": {"cell": {"a": 7.473, "b": 4.426, "c": 19.538, "beta": 110.92}, "sites": [["C", "2a", 0, 0.0014, 0], ["C", "2a", 0.0419, 0.4342, 0.1417], ["C", "2a", 0.0866, 0.4333, 0.9131], ["C", "2a", 0.164, 0.0938, 0.2441], ["C", "2a", 0.1966, 0.3074, 0.1976], ["C", "2a", 0.1946, 0.0827, 0.0151], ["C", "2a", 0.2365, 0.3019, 0.9706], ["C", "2a", 0.3258, -0.0452, 0.3049], ["C", "2a", 0.4339, 0.3979, 0.9857], ["C", "2a", 0.7383, 0.51, 0.8369], ["C", "2a", 0.8289, 0.1508, 0.1733], ["C", "2a", 0.8557, 0.1423, 0.9424], ["C", "2a", 0.8956, 0.3585, 0.8979], ["C", "2a", 0.9738, 0.0162, 0.2311], ["C", "2a", 0.9504, 0.2206, 0.544], ["H", "2a", 0.1237, 0.3945, 0.3808], ["H", "2a", 0.2933, 0.2768, 0.8156], ["H", "2a", 0.2668, 0.1929, 0.5936], ["H", "2a", 0.3409, 0.3756, 0.2037], ["H", "2a", 0.3556, 0.0834, 0.3557], ["H", "2a", 0.4564, -0.0447, 0.2921], ["H", "2a", 0.5446, 0.2932, 0.0332], ["H", "2a", 0.6139, 0.4518, 0.3526], ["H", "2a", 0.6915, 0.3731, 0.7869], ["H", "2a", 0.68, 0.0871, 0.161], ["H", "2a", 0.7083, 0.0789, 0.9329], ["H", "2a", 0.7867, 0.2737, 0.3232], ["H", "2a", 0.7994, 0.2769, 0.5307], ["H", "2a", 0.94, 0.1535, 0.7647], ["O", "2a", 0.3342, 0.0427, 0.5703], ["O", "2a", 0.4799, 0.4143, 0.449], ["N", "2a", 0.0845, 0.35, 0.5975], ["N", "2a", 0.86, 0.3569, 0.1291]], "relaxed_in": "r²SCAN+rVV10", "starting_structure": "a measured one from the Crystallography Open Database"}, "values": {"mean_charges_e": {"C": 0.24, "H": 0.1, "O": -1.21, "N": -1.32}, "charges_of_unlike_sites_e": {"C1": 0.0, "C2": 1.0, "C3": -0.05, "C4": -0.01, "C5": -0.02, "C6": 0.64, "C7": -0.02, "C8": -0.04, "C9": 0.99, "C10": -0.02, "C11": 0.56, "C12": -0.04, "C13": 0.02, "C14": -0.04, "C15": 0.67, "H1": 0.07, "H2": 0.04, "H3": 0.63, "H4": 0.06, "H5": 0.08, "H6": 0.01, "H7": 0.1, "H8": 0.06, "H9": 0.0, "H10": 0.07, "H11": 0.08, "H12": 0.02, "H13": 0.14, "H14": 0.05}, "mean_basin_volumes_Å3": {"C": 9.4, "H": 6.2, "O": 17.4, "N": 14.7}}, "ground_state": {"method": "r²SCAN+rVV10", "program": "our DFT code", "energy_above_hull_meV_per_atom": 197, "magnetic_order": "none"}, "notes_on_the_results": {"notes": ["The basins leave out 3% of the cell, where the density is under 0.001 electrons per bohr³.", "The remaining notes are on the crystal's structure and ground state.", "Its volume ends 8% smaller than in the measured structure from which it began. The calculation leaves out thermal and zero-point expansion."]}, "run_times": {"this_property": ["Our DFT code, r²SCAN+rVV10 single point with Bader charges (66 atoms, 60 k-points): 77 s on 16 vCPUs (Intel Xeon)."]}}